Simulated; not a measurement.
{"formula": "K2CoNpO6", "space_group": "I4/mmm", "property": "relaxed structure and formation energy", "method": {"name": "r²SCAN+U (U = 2.3 eV on Co)", "program": "dft", "known_error": "On oxides and halides with a U in our tests, it missed measured formation enthalpies by 0.03 eV per atom and volumes by 1% on average."}, "notes": ["A learned potential took the relaxation's first steps, and DFT finished it. No distortion of lower symmetry was looked for, except any that an order of spins or orbitals brings, so the crystal may be unstable against one.", "The values with spin–orbit coupling rest on a further run, with no atom moved and the spins started along c. All the others leave it out. With Pa to Cm we haven't tested the coupling's effect on the formation energy against measurement, and it can differ much between functionals and between programs.", "The hull is built from a list of measured and predicted phases of these elements, in the same method. Most of those were relaxed by a learned potential and then loosely by DFT, which in a few left the potential's cell as it was.", "The energies of the metals with a U, and of O₂, F₂ and Cl₂, each have a shift that is fitted to measured formation enthalpies.", "A label such as O1 counts that element's sites, in the structure's order.", "The formation energy is relative to bcc K, Co's fitted energy, α-Np and O₂'s fitted energy.", "Our list of phases has no other structure of this formula, so none was compared.", "Neptunium has no stable isotope, so this crystal is radioactive.", "Its gap is called direct or indirect in the zone of the magnetic cell, which is twice as large as the crystal's primitive cell and folds its bands.", "In our tests on oxides, the gap in r²SCAN with a U missed measured ones by 0.5 eV on average, and was about as often too wide as too narrow.", "r²SCAN+U can choose the wrong magnetic order, or give one to a crystal that really has none."], "caution": "Some of these results are doubtful; see the notes after them.", "structure": {"cell": {"a": 5.545, "c": 9.338}, "sites": [["K", "4d", 0, 0.5, 0.25], ["Co", "2a", 0, 0, 0], ["Np", "2b", 0, 0, 0.5], ["O", "4e", 0, 0, 0.3007], ["O", "8h", 0.2337, 0.2337, 0]], "relaxed_in": "r²SCAN+U (U = 2.3 eV on Co)", "before_relaxation": {"source": "a calculated one from the Alexandria database", "space_group": "I4/mmm", "cell": {"a": 5.565, "c": 9.807}, "sites": [["K", "4d", 0, 0.5, 0.25], ["Co", "2a", 0, 0, 0], ["Np", "2b", 0, 0, 0.5], ["O", "4e", 0, 0, 0.3067], ["O", "8h", 0.2337, 0.2337, 0]]}}, "values": {"formation_energy_eV_per_atom": -2.172, "energy_above_hull_meV_per_atom": 102, "band_gap_eV": 0.78, "gap_is_direct": true, "least_direct_gap_eV": 0.78, "density_g_per_cm3": 5.44, "volume_Å3_per_atom": 14.36, "magnetic_order": "antiferromagnetic", "kind_of_order_is_decided_in_this_method": true, "net_moment_μB_per_formula_unit": 0.0, "formation_energy_with_spin_orbit_eV_per_atom": -2.208, "band_gap_with_spin_orbit_eV": 0.7, "dimensions_of_bonding": 3, "is_polar": false, "nearest_neighbours_Å": {"Co–O": 1.83, "Np–O": 1.86, "K–O": 2.81}, "neighbours": {"K": "12 O (4 at 2.81 and 8 at 3.05 Å) [distorted KO₁₂ cuboctahedron]", "Co": "4 O at 1.83 Å [CoO₄ square]", "Np": "6 O (2 at 1.86 and 4 at 2.09 Å, the nearest two 180° apart) [NpO₆ octahedron, uneven bonds]", "O1": "1 Np at 1.86 Å and 4 K at 2.81 Å", "O2": "1 Co at 1.83 Å, 1 Np at 2.09 Å and 4 K at 3.05 Å"}, "shortest_distances_of_other_pairs_Å": {"K–Co": 3.62, "K–Np": 3.62, "K–K": 3.92, "Co–Np": 3.92}, "lowest_mixture_of_other_formulas": [{"formula": "KCo2O4", "space_group": "Pmmn", "share_of_atoms": 0.35, "formation_energy_eV_per_atom": -1.343, "structure_is_from": "the Materials Project"}, {"formula": "K2NpO4", "space_group": "I4/mmm", "share_of_atoms": 0.35, "formation_energy_eV_per_atom": -2.807, "structure_is_from": "the Materials Project"}, {"formula": "K2Np2O7", "space_group": "Imma", "share_of_atoms": 0.275, "formation_energy_eV_per_atom": -2.989, "structure_is_from": "Alexandria"}, {"formula": "O2", "share_of_atoms": 0.025}], "energy_above_that_mixture_meV_per_atom": 102}, "notes_on_the_results": {"notes": ["Through its 4 O, Co shares corners with 4 Np. Through its 6 O, Np shares corners with 4 Co. That count leaves out K.", "Occupations of the d shells' natural orbitals, out of 1 for each spin, with U = 2.3 eV on Co: Co, majority 0.99 × 3, 0.97, 0.56 and minority 0.97, 0.96, 0.36, 0.14 × 2.", "The electrons with a U may settle in several states, and this is the lowest that a search found in this cell."]}, "run_times": {"relaxation_and_ground_state": ["The learned potential PET-OMat, first guess at the structure, which DFT may not use (10 atoms): 6 s on 4 vCPUs (AMD EPYC).", "r²SCAN+U single point, 17 runs: from 11 s (10 atoms, 75 k-points, light settings) to 98 s (20 atoms, 64 k-points, spin-polarised, light settings) on 4 vCPUs (Intel Xeon), summing to 12 min.", "r²SCAN+U single point, 5 runs (spin-polarised): from 19 s (10 atoms, 75 k-points) to 37 s (20 atoms, 128 k-points) on 16 vCPUs (Intel Xeon), summing to 2.5 min.", "r²SCAN+U search for the lowest filling of the orbitals, 3 runs (spin-polarised, light settings): from 24 s (20 atoms, 8 k-points) to 5.7 min (10 atoms, 16 k-points) on 4 vCPUs (Intel Xeon), summing to 7.0 min.", "r²SCAN+U relaxation (10 atoms, 147 k-points, spin-polarised, 7 steps): 46 s on 16 vCPUs (Intel Xeon).", "r²SCAN+U single point with band energies, 3 runs (20 atoms, spin-polarised): from 25 s (48 k-points, bands at 10 k-points) to 47 s (128 k-points, bands at 102 k-points) on 16 vCPUs (Intel Xeon), summing to 1.8 min.", "r²SCAN+U+SOC single point with band energies (20 atoms, 48 k-points, bands at 10 k-points): 3.4 min on 16 vCPUs (Intel Xeon).", "Together these used 3.5 vCPU-hours."]}}